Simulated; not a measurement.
{"formula": "CaIrZn4", "space_group": "Pmma", "property": "plasma frequency and Fermi velocity", "method": {"name": "r²SCAN", "program": "The DFT code and BoltzTraP2 26.3.1", "known_error": "In our tests on 28 metals, its plasma frequencies missed the measured ones by 13% in the median and were mostly too high, most of all in the magnets Fe and FeSn, at 1.7 and 2.6 times the measured."}, "notes": ["BoltzTraP2 interpolated the bands from 2880 irreducible k-points. The sums over the Fermi surface are at 300 K, without spin–orbit coupling. The plasma frequency is Drude's, unscreened. All electrons are taken to have one mean free path λ, which isn't calculated. Correlations that make electrons heavier are left out."], "values": {"plasma_frequency_eV": 3.85, "rms_fermi_velocity_1e5_m_per_s": 5.4, "resistivity_times_mean_free_path_1e-16_ohm_m2": 19.0, "lowest_plasma_frequency_eV": 3.04, "highest_plasma_frequency_eV": 4.88, "resistivity_times_mean_free_path_along_best_axis_1e-16_ohm_m2": 11.8, "resistivity_times_mean_free_path_along_worst_axis_1e-16_ohm_m2": 31.8}, "structure": {"cell": {"a": 7.757, "b": 4.043, "c": 6.934}, "sites": [["Ca", "2e", 0.25, 0, 0.378], ["Ir", "2e", 0.25, 0, 0.7909], ["Zn", "2a", 0, 0, 0], ["Zn", "2f", 0.25, 0.5, 0.0304], ["Zn", "4j", 0.0667, 0.5, 0.6822]], "relaxed_in": "r²SCAN", "starting_structure": "a calculated one from the Alexandria database"}, "ground_state": {"method": "r²SCAN", "program": "dft", "energy_above_hull_meV_per_atom": 73, "magnetic_order": "none"}, "notes_on_the_results": {"notes": ["The plasma frequency is 4.88 eV along b, 3.39 along a and 3.04 along c, with a root mean square of 3.85. On their own k-mesh, these sums have 0.35 states per eV and atom at the Fermi level.", "The resistivity times λ is 11.8 × 10⁻¹⁶ Ω m² along b, 24.4 along a and 31.8 along c, with a harmonic mean of 19.0."]}, "run_times": {"this_property": ["r²SCAN single point with band energies, 10 runs (12 atoms, 224 k-points): from 12 s (bands at 168 k-points) to 46 s (bands at 1,440 k-points) on 16 vCPUs, summing to 4.1 min.", "BoltzTraP2, band interpolation and Boltzmann transport, 5 runs (12 atoms, 7 bands): from 6 s (75 irreducible k-points) to 47 s (2,880 irreducible k-points) on 4 vCPUs (Intel Xeon), summing to 80 s.", "Together these used 71 vCPU-minutes."]}}